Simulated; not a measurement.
{"title": "Cr dissolved in Os", "series": ["Cr in elemental metals, on the host's site", "Guests in Os, on the host's site"], "method": "Plane-wave PAW DFT in our DFT code, in a neutral periodic cell of the ideal crystal, of fixed size, at 0 K, with no zero-point energy or spin–orbit coupling. The learned potential PET-OMat-S 1.0 proposed starting structures, and gives none of the values. r²SCAN relaxed them with quicker settings: a 3×3×2 k-mesh, a smearing of 0.2 eV, coarser grids, larger cores for a host's late metals, and plane waves that fade out around 390 eV. r²SCAN's energies are single points at those structures, on a 6×6×5 mesh (interpolated from a coarser one) with that cutoff at 570 eV and a search for lower electronic and magnetic states, and are extrapolated from a smearing of 0.1 eV to none. PBEsol, RPBE and optB86b-vdW gave single points on the coarse mesh, with spin only where r²SCAN has moments and with those structures stretched to each one's own lattice, and take r²SCAN's correction for the mesh.", "definitions": "A solution energy is that of putting one guest atom in the crystal, and is positive where that costs energy. The guest comes from body-centred cubic Cr, begun antiferromagnetic, whose atoms' moments, in μB, are 2.5 in r²SCAN, 0.0 in PBEsol, 1.4 in RPBE and 0.8 in optB86b-vdW. A removed host atom joins the host. A relaxation volume is by how much the defect would swell the crystal at a fixed shape (which the bulk modulus also assumes), from the cell's pressure. The strain energy is roughly what that swelling would take off the solution energy, and hasn't been taken off. A route's highest saddle includes the making of any vacancy, and so is its activation energy in equilibrium, along its easiest direction. Routes and sites that aren't listed aren't compared, and may be lower.", "known_errors": "These solution energies haven't been checked against measurements. In metals, solutes' activation energies by vacancies were on average 6% off the measured ones, and their differences 74%. That misses our mark for the differences. In tests, a final mesh 1.6 times as dense moved 9 solution energies by 0.03 eV on average (0.9% of their size, and 0.06 eV at most). Cells of twice the size moved 15 solution energies by 0.05 eV on average (1.4% of their size, and 0.19 eV at most). VASP in our DFT code's place moved 9 solution energies by 0.01 eV on average (0.3% of their size, and 0.03 eV at most).", "host": {"name": "Os", "structure": "hexagonal close-packed", "space_group": "P6_3/mmc (194)", "r²SCAN lattice constants, Å": [2.738, 2.738, 4.318], "r²SCAN bulk modulus, GPa": 427, "supercell": "96 sites, at least 10.95 Å from their images"}, "sites": {"on the Os site": {"solution energy, eV": {"r²SCAN": 0.07, "PBEsol": -0.22, "RPBE": -0.21, "optB86b-vdW": -0.24}, "agreement": "r²SCAN, PBEsol, RPBE and optB86b-vdW put it from -0.24 to 0.07 eV, a spread of 443% of r²SCAN's value, and differ on its sign.", "in r²SCAN": {"guest's nearest atoms' distances, Å": {"Os": [2.65, 2.66, 2.66, 2.66, 2.66, 2.66, 2.73, 2.73, 2.73, 2.73, 2.73, 2.73]}, "guest's Bader charge, e": 0.95, "guest's Bader volume, Å³": 9.0, "guest's moment, μB": 1.34, "relaxation volume, Å³": -1.8, "guest's moment in the other methods, μB": {"PBEsol": 0.0, "RPBE": 0.0, "optB86b-vdW": 0.0}, "those distances in the perfect crystal, Å": {"Os": [2.68, 2.68, 2.68, 2.68, 2.68, 2.68, 2.74, 2.74, 2.74, 2.74, 2.74, 2.74]}, "guest's distance from the site, Å": 0.0, "largest move of a host atom, Å": 0.02, "strain energy of the fixed cell, eV": 0.0, "atoms around the guest (x y z from it, Å)": "Os 1.36 -0.78 -2.14; Os -1.36 -0.78 -2.14; Os 0.00 1.57 -2.14; Os -1.36 -0.78 2.15; Os 0.00 1.57 2.14; Os 1.36 -0.78 2.15; Os -1.36 -2.36 0.00; Os 1.36 -2.36 0.00; Os 2.73 0.00 0.00; Os -2.73 0.00 0.00; Os 1.37 2.36 0.00; Os -1.37 2.36 0.00"}}}, "compared": {"each route's highest saddle over the guest on its lowest site, eV": {"by vacancies": {"r²SCAN": 6.3, "PBEsol": 6.57, "RPBE": 5.93, "optB86b-vdW": 6.25}}}, "run_times": ["r²SCAN relaxation of the perfect supercell, in our DFT code (96 atoms): 90 s on 16 vCPUs (AMD EPYC).", "r²SCAN single points at the full cutoff, on the fine mesh with a search for lower electronic states, and on the coarse mesh, in our DFT code (96 atoms): 1,762 s on 16 vCPUs (AMD EPYC).", "single points in PBEsol, RPBE, optB86b-vdW, in our DFT code (96 atoms): 238 s on 8 vCPUs (AMD EPYC).", "relaxations of a reference crystal or molecule in each functional, in our DFT code, 4 runs (2 atoms): 11 to 27 s each on 8 vCPUs (AMD EPYC, AMD EPYC 9755).", "a search for single sites' forms with the learned potential PET-OMat-S 1.0, which only proposes structures (96 atoms): 37 s on 4 vCPUs (AMD EPYC).", "r²SCAN relaxations of one site, in our DFT code (96 atoms): 640 s on 8 vCPUs (AMD EPYC 9755).", "r²SCAN single points at the full cutoff, on the fine mesh with a search for lower electronic states, and on the coarse mesh, in our DFT code (96 atoms): 50 s on one H100.", "single points in PBEsol, RPBE, optB86b-vdW, in our DFT code (96 atoms): 55 s on one H100."]}